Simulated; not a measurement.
{"formula": "RaMnCl5", "space_group": "Cc", "property": "refractive index and optical absorption", "method": {"name": "r²SCAN+U+rVV10 by independent particles, moved to HSE06's gap, without excitons, local fields, phonons or spin–orbit coupling", "program": "dft", "known_error": "We have no test on magnets, and in our tests on 54 other crystals with direct gaps over 1.2 eV, it missed the refractive index measured below the gap by 3% on average."}, "notes": ["In a magnet one shift for all transitions is crude, and those within an ion's own shell, which colour many such crystals, are missing.", "The onsets share the error of HSE06's gap. In our tests on 44 magnetic insulators of 3d metals, HSE06 missed the measured gap, mostly an edge of absorption, by 0.7 eV on average, and was usually too wide.", "The remaining notes are on the crystal's structure and ground state.", "Nearly all the compounds of Ra from which the hull is built are copies of like elements' compounds, so a missing competing phase is likelier than usual.", "In our tests on five chlorides and bromides, the gap in r²SCAN with a U was up to 1.5 eV too narrow.", "r²SCAN+U+rVV10 can choose the wrong magnetic order, or give one to a crystal that really has none."], "structure": {"cell": {"a": 10.996, "b": 6.549, "c": 11.222, "beta": 117.66}, "sites": [["Ra", "4a", 0, 0.0226, 0], ["Mn", "4a", -0.0007, 0.4976, 0.2621], ["Cl", "4a", 0.1319, 0.2105, 0.3047], ["Cl", "4a", 0.1883, 0.3008, 0.8541], ["Cl", "4a", 0.3126, 0.1992, 0.639], ["Cl", "4a", 0.3689, 0.2888, 0.1927], ["Cl", "4a", 0.4952, 0.0249, 0.9869]], "relaxed_in": "r²SCAN+U+rVV10 (U = 1.7 eV on Mn)", "starting_structure": "a guess, made by putting other elements into another crystal's structure, with its cell estimated from like compounds, by learned potentials and a fit to DFT's volumes"}, "values": {"refractive_index_at_long_wavelengths": 1.97, "electronic_permittivity": 3.87, "refractive_index_at_589_nm": 2.09, "refractive_index_at_589_nm_by_polarisation": {"at 7° from c": 1.86, "nearly perpendicular to the bc plane": 2.18, "along b": 2.21}, "birefringence_at_long_wavelengths": 0.23, "birefringence_at_589_nm": 0.348, "abbe_number": null, "onset_of_direct_absorption_at_1_per_μm_eV": 2.54, "onset_above_band_gap_eV": 0.08, "onset_of_direct_absorption_at_10_per_μm_eV": 2.92, "direct_absorption_at_589_nm_per_μm": 0, "efficiency_of_an_ideal_solar_cell_0.5_μm_thick_by_direct_absorption_percent": 11.4}, "ground_state": {"method": "r²SCAN+U+rVV10", "program": "dft", "energy_above_hull_meV_per_atom": 0, "magnetic_order": "antiferromagnetic"}, "notes_on_the_results": {"notes": ["Every transition is moved up by 1.05 eV, which makes the least direct gap 2.48 eV, as in HSE06. The band gap in HSE06 is 2.46 eV, and without phonons nothing is absorbed between the two.", "The transition across r²SCAN+U+rVV10's least direct gap is weak: its Kane energy 2|p|²/m is 0.03 eV, as a mean over polarisations. That is summed over the 2 transitions within about 0.03 eV of the lowest. The first transition at that point whose mean Kane energy is 1 eV or more lies 2.29 eV higher.", "Some polarisation reaches 1 per μm at 2.51 eV, and at 2.94 eV all of them do, a spread of 0.43 eV. The first polarisation lies along b and the last at 12° from c, 90° apart.", "Up to 9 eV, the mean ε₂, smoothed by 0.1 eV, has peaks of 2.5 at 3.2 eV and 3.8 at 5.4 eV.", "The mean index rises by 0.1980 from 656 to 486 nm, for an Abbe number of 5.5, which doesn't count, since the crystal absorbs at or near those wavelengths.", "Sunlight (AM1.5G) offers 6.7 mA/cm² above the band gap of 2.46 eV, of which a film 500 nm thick on a mirror, with no reflection at its front, absorbs 5.7. With only the radiative loss of a perfect absorber with that gap, a film's efficiency would be 11.4%."]}, "run_times": {"this_property": ["HSE06 single point with band energies (28 atoms, 9 k-points, bands at 3 k-points, spin-polarised): 99 s on 32 vCPUs (Intel Xeon).", "r²SCAN+U+rVV10 single point with independent-particle optics, 2 runs (28 atoms, 60 k-points, spin-polarised): 2.4 min (1 k-point for the optics, 82 empty bands) and 1.9 h (169 empty bands, k·p interpolation between the k-points) on 16 vCPUs (Intel Xeon).", "Together these used 32 vCPU-hours."]}}